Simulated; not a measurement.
{"formula": "NbHTeS", "space_group": "R3m", "property": "refractive index and optical absorption", "method": {"name": "r²SCAN+rVV10 by independent particles, moved to HSE06's gap, without excitons, local fields, phonons or spin–orbit coupling", "program": "dft", "known_error": "In our tests on 54 crystals with direct gaps over 1.2 eV, it missed the refractive index measured below the gap by 3% on average, while Abbe numbers were about a quarter too high, and absorption near the edge was often only half the measured."}, "notes": ["Local fields would lower the index and the absorption most for light polarised perpendicular to its layers. In our tests on four layered semiconductors, that index less the one within the layers was 0.2 to 0.6 too high, so a large birefringence may be half the real one, and a small one many times too small or of the wrong sign. If p, d or f levels of Te form a band edge, spin–orbit coupling mixes them, which can brighten a weak or forbidden transition, though not one that parity forbids.", "The onsets share the error of HSE06's gap. In our tests on 150 semiconductors to which it gave 1 to 4 eV, HSE06 missed the measured gap by 0.3 eV on average, and was up to about 1 eV too narrow in ionic ones.", "Coordinates of k are in the reciprocal axes of the conventional cell.", "The remaining notes are on the crystal's structure and ground state.", "The gap in r²SCAN+rVV10 is typically 20 to 30% too narrow, by our tests.", "With spin–orbit coupling a gap in r²SCAN+rVV10 is usually too narrow, so it needn't be nearer the real one than the gap without."], "caution": "Some of these results are doubtful; see the notes after them.", "structure": {"cell": {"a": 3.461, "c": 20.199}, "sites": [["Nb", "3a", 0, 0, 0], ["H", "3a", 0, 0, 0.3254], ["Te", "3a", 0, 0, 0.5667], ["S", "3a", 0, 0, 0.7432]], "relaxed_in": "r²SCAN+rVV10", "starting_structure": "a calculated one from the Open Quantum Materials Database"}, "values": {"refractive_index_at_long_wavelengths": 3.48, "electronic_permittivity": 12.1, "refractive_index_at_589_nm": 4.08, "refractive_index_at_589_nm_by_polarisation": {"across c": 4.28, "along c": 3.62}, "birefringence_at_long_wavelengths": 0.41, "birefringence_at_589_nm": 0.66, "abbe_number": null, "onset_of_direct_absorption_at_1_per_μm_eV": 2.5, "onset_above_band_gap_eV": 0.85, "onset_of_direct_absorption_at_10_per_μm_eV": 2.57, "direct_absorption_at_589_nm_per_μm": 0, "efficiency_of_an_ideal_solar_cell_0.5_μm_thick_by_direct_absorption_percent": 7.5}, "ground_state": {"method": "r²SCAN+rVV10", "program": "dft", "energy_above_hull_meV_per_atom": 4, "magnetic_order": "none"}, "notes_on_the_results": {"notes": ["Every transition is moved up by 0.44 eV, which makes the least direct gap 2.50 eV, as in HSE06. The band gap in HSE06 is 1.66 eV, and without phonons nothing is absorbed between the two.", "The transition across r²SCAN+rVV10's least direct gap, at a point near k = (0.16, 0.16, 0), is weak: its Kane energy 2|p|²/m is 0.82 eV, as a mean over polarisations (0.55 across c and 1.4 along c). The first transition at that point whose mean Kane energy is 1 eV or more lies 0.60 eV higher. But absorption is strong just above that gap, so the transition across the least direct gap doesn't describe the edge.", "Up to 10 eV, the mean ε₂, smoothed by 0.1 eV, has peaks of 25 at 3.4 eV, 19 at 4.6 eV and 6.0 at 8.6 eV.", "The mean index rises by 1.0122 from 656 to 486 nm, for an Abbe number of 3.0, which doesn't count, since the crystal absorbs at or near those wavelengths.", "Sunlight (AM1.5G) offers 23.8 mA/cm² above the band gap of 1.66 eV, of which a film 500 nm thick on a mirror, with no reflection at its front, absorbs 6.1 by direct transitions. With only the radiative loss of a perfect absorber with that gap, a film's efficiency would be 7.5%. With so indirect a gap a real film also absorbs with a phonon's help, as silicon does, and could be far more efficient.", "Spin–orbit coupling, which is left out, narrows the least direct gap by 0.10 eV, and may move the onsets by as much."]}, "run_times": {"this_property": ["HSE06 single point with band energies (4 atoms, 256 k-points, bands at 5 k-points): 21 s on 16 vCPUs (AMD EPYC).", "r²SCAN+rVV10 single point with independent-particle optics (4 atoms, 256 k-points, 38 bands, k·p interpolation between the k-points): 12 s on 4 vCPUs (AMD EPYC).", "r²SCAN+rVV10 single point with independent-particle optics (4 atoms, 256 k-points, 1 k-point for the optics, 12 empty bands): 11 s on 4 vCPUs (AMD EPYC).", "Together these used 7.1 vCPU-minutes."]}}